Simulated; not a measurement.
{"formula": "Ta3N5", "space_group": "Cmcm", "property": "point defect", "of": {"defect": "Hf on Ta's site", "site": ["Ta", "4c", 0, 0.1968, 0.25]}, "method": {"name": "r²SCAN supercell at one k-point, searched from several starting structures in PBEsol, relaxed in VASP, given its energies by single points in our DFT code, corrected for its size, and set against HSE06's band edges, with VASP's changes of energy in a larger supercell of 160 atoms", "program": "VASP 6.6.1 for the supercells' structures, with our DFT code for their energies, our DFT code for the band edges and the permittivity, and pydefect 0.10.1 for the correction", "known_error": "Twenty-four acceptors' levels were 0.26 eV from measured ones on average, and mostly too deep; formation energies were 0.5 eV off for Schottky and Frenkel pairs, nearly all in halides, and a like calculation of neutral oxygen vacancies was 0.8 eV off; those tests had no larger supercell, with which 21 acceptors' error fell from 0.22 to 0.16 eV. All those tests but the oxygen vacancies' had VASP's energies for the supercells, and not our DFT code's. The cells weren't relaxed again in our DFT code, which would usually change the energies only slightly."}, "notes": ["Where Hf has a partly filled d or f shell, its levels are less sure, since r²SCAN misplaces such a shell.", "This Hf has no valence electron left to give once the defect's charge is −1, so at +3 the further holes are on the host's atoms, some of which may have formed a new bond. Only the nearest neighbours are listed, so longer bonds may be left out. An element's sites are numbered in the order in which the structure lists them.", "The remaining notes are on the crystal's structure and ground state.", "The gap in r²SCAN is typically 20 to 30% too narrow, by our tests."], "caution": "Some of these results are doubtful; see the notes after them.", "structure": {"cell": {"a": 3.873, "b": 10.26, "c": 10.296}, "sites": [["Ta", "4c", 0, 0.1968, 0.25], ["Ta", "8f", 0, 0.1334, 0.56], ["N", "4c", 0, 0.7631, 0.25], ["N", "8f", 0, 0.047, 0.1188], ["N", "8f", 0, 0.3079, 0.0741]], "relaxed_in": "r²SCAN", "starting_structure": "a measured one from the Crystallography Open Database"}, "values": {"host_band_gap_eV": 2.24, "stable_charges": [3, -1], "transition_levels": [{"charges": "+3/-1", "above_valence_band_eV": 0.68, "below_conduction_band_eV": 1.56}], "formation_energy_with_fermi_level_at_valence_band_top_eV": {"+3": -0.87, "+2": 0.14, "+1": 1.42, "-1": 1.84}, "formation_energy_with_fermi_level_in_mid_gap_eV": 0.72, "growth_for_these_energies": {"chemical_potentials_from_elements_at_0_K_eV": {"Hf": -3.01, "Ta": -1.7}, "in_equilibrium_with": ["solid Hf₃N₄ from the Materials Project", "solid TaN from the Materials Project"]}}, "ground_state": {"method": "r²SCAN", "program": "our DFT code", "energy_above_hull_meV_per_atom": 0, "magnetic_order": "none"}, "notes_on_the_results": {"notes": ["Charges from +3 to −1 were calculated, in a supercell of 80 atoms whose images lie 10.3 Å apart. There, at one mean-value k-point, away from Γ, VASP relaxed 44 defect structures with PBEsol, and then, with r²SCAN, the best at each charge that the defect held. A relaxation stops, often at its first step in the second functional, once it is predicted to gain under 4 meV more in the first or 8 meV in the second, and that gain is counted. One that runs out of steps may have up to 50 meV left. The size correction (after Kumagai and Oba) uses a static permittivity of 33 to 56 by axis. Each of two sites of Ta had its own search through the charges. The numbers here are for the site Ta1, on which the defect costs least in r²SCAN, to within 0.05 eV, at a charge of +3.", "Aligned by the mean electrostatic potential, HSE06's valence-band top lies 0.43 eV below r²SCAN's, and its conduction-band bottom 0.22 eV above r²SCAN's, whose gap is 1.58 eV with the supercell's settings. These values leave out spin–orbit coupling, which hardly changes the ground state's gap. Unless it is said below, a deep level stays put while those edges move, so its depth changes by that edge's shift.", "The formation energies and levels are from single points in our DFT code with r²SCAN, at the same k-point, on the structures that VASP relaxed: the perfect cell's and the defect's at charges of +3, +2, +1, 0 and −1. The elements' energies are our DFT code's too, as the chemical potentials are. The structures, the spins, the orbitals that decide which states count and the changes in the larger supercell are VASP's. So are r²SCAN's own gap and band edges above. Any other structure's energy is VASP's, plus the two codes' difference at the nearest of those charges.", "With r²SCAN, VASP also relaxed the states that are stable or nearly so in a larger supercell, of 160 atoms whose images lie 12.9 Å apart, and corrected them likewise. That changed their energies by −0.43 eV at +3, −0.37 eV at +2, −0.31 eV at +1, −0.19 eV at 0 and 0.00 eV at −1. The results include those changes, while the structures and any other state's energy are the first cell's. Counting from the valence-band top, the first cell alone gave (+3/−1) at 0.57 eV. A still larger cell might move (+3/−1) by up to as much again, either way.", "The level (+3/−1) takes more than one electron at once (negative U), and there the charge +2 lies 0.33 eV higher, +1 lies 0.93 eV higher and 0 lies 0.67 eV higher by a hydrogen-like estimate.", "At a charge of −1, it has 6 N at 2.10 to 2.20 Å, where Ta had 6 N at 2.05 to 2.14 Å. At a charge of +3, it has 6 N at 2.08 to 2.15 Å, where Ta had 6 N at 2.05 to 2.14 Å, and 2 N atoms have moved 0.8 Å off their sites.", "By these energies the crystal can't form from N₂ at 1000 K and 1 bar (−1.03 eV for N), so the growth that needs the least of that gas is taken, whether or not it is the best.", "The levels on the other site are only for information, and are from r²SCAN's energies in the first supercell, counted from HSE06's valence-band top. On Ta2 it costs 0.17 eV more in mid-gap, and has (0/−1) shallow, under 0.01 eV from the valence-band top by a hydrogen-like model.", "With the Fermi level less than 0.29 eV above the valence-band top, or less than 0.40 eV below the conduction-band bottom, its energy is below zero, so it would form until it had pushed the Fermi level back."]}, "run_times": {"this_property": ["Our DFT code, r²SCAN single point, 7 runs: from 7 s (16 atoms, 48 k-points) to 61 s (80 atoms, 1 k-point, spin-polarised) on 4 vCPUs, summing to 4.0 min.", "Our DFT code, HSE06 single point with band energies (16 atoms, 81 k-points, bands at 10 k-points): 2.4 min on 16 vCPUs (AMD EPYC).", "Our DFT code, r²SCAN single point with band energies (16 atoms, 96 k-points, bands at 4 k-points): 10 s on 4 vCPUs (AMD EPYC).", "Our DFT code, r²SCAN DFPT Γ-point phonons, permittivity and Born charges with their ground state (16 atoms, 80 k-points, further k-points of its own for the field's response): 58 s on 16 vCPUs (Intel Xeon).", "pydefect, finite-size charge corrections, 55 runs: 2 to 4 s each on 4 vCPUs, summing to 2.3 min.", "Its runs, timed or not, include those on the perfect crystal, and any on an element, but not those behind its hull of competing phases."]}}